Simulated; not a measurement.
{"formula": "CsNaNbF6", "space_group": "P-31c", "property": "refractive index and optical absorption", "method": {"name": "r²SCAN by independent particles, moved to HSE06's gap, without excitons, local fields, phonons or spin–orbit coupling", "program": "dft", "known_error": "We have no test on magnets, and in our tests on 54 other crystals with direct gaps over 1.2 eV, it missed the refractive index measured below the gap by 3% on average."}, "notes": ["The onsets share the error of HSE06's gap. In our one test on a magnet of a 4d or 5d metal HSE06's gap was about 2 eV wider than the measured one, and in 44 magnetic insulators of 3d metals it missed by 0.7 eV on average.", "The remaining notes are on the crystal's structure and ground state.", "r²SCAN can choose the wrong magnetic order, or give one to a crystal that really has none."], "caution": "Some of these results are doubtful; see the notes after them.", "structure": {"cell": {"a": 5.911, "c": 12.275}, "sites": [["Cs", "2b", 0, 0, 0], ["Na", "2c", "1/3", "2/3", 0.25], ["Nb", "2d", "2/3", "1/3", 0.25], ["F", "12i", 0.0371, 0.3969, 0.6631]], "relaxed_in": "r²SCAN", "starting_structure": "a calculated one from the Alexandria database"}, "values": {"refractive_index_at_long_wavelengths": 1.42, "electronic_permittivity": 2.01, "refractive_index_at_589_nm": 1.43, "refractive_index_at_589_nm_by_polarisation": {"across c": 1.43, "along c": 1.42}, "birefringence_at_long_wavelengths": 0.003, "birefringence_at_589_nm": 0.003, "abbe_number": null, "onset_of_direct_absorption_at_1_per_μm_eV": 7.95, "onset_above_band_gap_eV": 5.54, "onset_of_direct_absorption_at_10_per_μm_eV": 8.32, "direct_absorption_at_589_nm_per_μm": 0, "efficiency_of_an_ideal_solar_cell_0.5_μm_thick_by_direct_absorption_percent": 0.5}, "ground_state": {"method": "r²SCAN", "program": "dft", "energy_above_hull_meV_per_atom": 33, "magnetic_order": "ferromagnetic", "kind_of_order_is_decided_in_this_method": false}, "notes_on_the_results": {"notes": ["Every transition is moved up by 1.54 eV, which makes the least direct gap 2.41 eV, as in HSE06. That is also its band gap.", "The transition across r²SCAN's least direct gap, at M, is forbidden or nearly so: its Kane energy 2|p|²/m is under 0.01 eV. No transition at that point up to 3.0 eV higher has a mean Kane energy of 1 eV.", "Direct absorption that is under 1 per μm, but can still matter in a thick piece, begins at the least direct gap of 2.41 eV.", "Some polarisation reaches 1 per μm at 6.62 eV, but from 6.71 to 7.92 eV none does, and only at 7.97 eV do they all. By axis, it is first reached at 7.97 eV across c and 6.62 eV along c. In between, the strongest absorption falls back to 0.13 per μm, at 7.65 eV.", "The mean index rises by 0.0012 from 656 to 486 nm, for an Abbe number of 361.8, which doesn't count, since the crystal absorbs at or near those wavelengths.", "Sunlight (AM1.5G) offers 7.4 mA/cm² above the band gap of 2.41 eV, of which a film 500 nm thick on a mirror, with no reflection at its front, absorbs 0.3. With only the radiative loss of a perfect absorber with that gap, a film's efficiency would be 0.5%. That is as uncertain as the absorption near the edge.", "The shift exceeds the gap that it corrects, so the strength of the absorption near the edge is uncertain. Where that absorption is strong, the index is uncertain too, even at long wavelengths. In a magnet one shift for all transitions is crude, and those within an ion's own shell, which colour many such crystals, are missing.", "A weaker band lies below the main absorption, and the onset at 1 per μm may be either's.", "The remaining notes are on the crystal's structure and ground state.", "The magnetic order is undecided, since the lowest states are too close to rank with confidence.", "Without a U, the gap in r²SCAN of a compound with moments on an open d shell can be several times too narrow."]}, "run_times": {"this_property": ["HSE06 single point with band energies (18 atoms, 32 k-points, bands at 3 k-points, spin-polarised): 95 s on 16 vCPUs (Intel Xeon).", "r²SCAN single point with independent-particle optics (18 atoms, 147 k-points, 155 bands, k·p interpolation between the k-points, spin-polarised): 43 s on 16 vCPUs (Intel Xeon).", "r²SCAN single point with independent-particle optics (18 atoms, 147 k-points, 1 k-point for the optics, 36 empty bands, spin-polarised): 34 s on 16 vCPUs (Intel Xeon).", "Together these used 46 vCPU-minutes."]}}